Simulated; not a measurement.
{"formula": "RbFeCoP2", "space_group": "I-4m2", "property": "magnetic ground state among collinear orders", "method": {"name": "r²SCAN", "program": "dft", "known_error": "On metals of V to Ni other than oxides and halides in our tests, it told rightly whether a magnet has a net moment or is an antiferromagnet in 82 of 96, made strong magnets' net moments 14% too large on average, and gave moments to 13 of 22 that have no magnetic order. Its competing phases and elements may have used any of our builds. Put on one zero, their energies agreed within 0.13 meV per atom in nine of ten, but about one magnetic run in fifty ended in another state."}, "notes": ["The moments are spins alone, and a site's is that within a sphere whose radius is about 0.4 of its atom's shortest bond.", "r²SCAN puts the magnetic metals Cr, Fe and Co too low in energy beside many of their compounds, so one that has been made can seem unstable, most of all where that element is among its competing phases.", "Plain r²SCAN's moments in the antiferromagnetic metals that we tested were about right where the measured ones are large, but 1 to 2 μB too high where those are about 2 μB or less. Plain r²SCAN also gives moments, small or large, to many metals that have no magnetic order."], "caution": "Some of these results are doubtful; see the notes after them.", "structure": {"cell": {"a": 3.75, "c": 13.762}, "sites": [["Rb", "2a", 0, 0, 0], ["Fe", "2c", 0, 0.5, 0.25], ["Co", "2d", 0, 0.5, 0.75], ["P", "4e", 0, 0, 0.3351]], "relaxed_in": "r²SCAN", "starting_structure": "a calculated one from the Open Quantum Materials Database"}, "values": {"magnetic_order": "antiferromagnetic", "kind_of_order_is_decided_in_this_method": true, "net_moment_μB_per_formula_unit": 0.0, "site_moments_μB": {"Fe": [1.82, -1.82], "Co": [0.82, -0.82]}, "list_of_orders": [{"order": "spins opposed in all of the Fe–Fe pairs at 3.72 Å (1.3 μB on Fe and no moment on Co)", "energy_meV_per_magnetic_atom": -14.4}, {"order": "spins opposed in all of the Co–Fe pairs at 2.63 Å, none of the Fe–Fe pairs at 3.72 Å and none of the Co–Fe pairs at 6.86 Å (0.8 μB on Fe and 0.5 μB on Co)", "energy_meV_per_magnetic_atom": -1.0}, {"order": "Co opposed to Fe (spins opposed in all of the Co–Fe pairs at 2.63 Å, none of the Fe–Fe pairs at 3.72 Å and all of the Co–Fe pairs at 6.86 Å) (0.8 μB on Fe and 0.5 μB on Co)", "energy_meV_per_magnetic_atom": 0}]}, "ground_state": {"method": "r²SCAN", "program": "dft", "energy_above_hull_meV_per_atom": 13}, "notes_on_the_results": {"notes": ["By their coarse meshes of k-points, the list's energies can be several meV off.", "Spins are opposed in half of the Co–Fe pairs at 2.65 Å and in all of the Co–Co pairs at 3.75 Å. The spins form alternating (110) layers, 2.7 Å apart.", "This is the lowest state found from 16 collinear starts. The list's distances and energies, per Fe or Co atom, are from rougher runs with fewer k-points, on the structure relaxed from parallel spins. The order that ends lowest has half of Co–Fe at 2.63 Å, all of Fe–Fe at 3.72 Å and none of Co–Fe at 6.86 Å opposed. With the two compared states relaxed and with the full k-points, this state lies 21 meV per Fe or Co atom below the state that parallel spins led to. Some spins of a parallel start turned over by themselves, so there is no relaxed parallel state to compare with. The list leaves out further states, from +1.3 up.", "In its magnetic order, a distortion strains the crystal by up to 0.4%, which is averaged out in the structure that is given.", "The ground state's bands, in r²SCAN, touch or overlap only slightly, and that functional can close a real gap."]}}